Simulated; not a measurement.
{"formula": "Sr4Nb2O9", "space_group": "P6_3/m", "property": "point defect", "of": {"defect": "Mn on Nb's site"}, "method": {"name": "r²SCAN supercell at one k-point, searched from several starting structures in PBEsol, relaxed in VASP, given its energies by single points in our DFT code, corrected for its size, and set against HSE06's band edges", "program": "VASP 6.6.1 for the supercells' structures, with our DFT code for their energies, our DFT code for the band edges and the permittivity, our DFT code for the search for higher spins, and pydefect 0.10.1 for the correction", "known_error": "Twenty-nine levels of Ti to Cu, nearly all in tetrahedral semiconductors, were 0.2 eV from measured ones on average, but both in gaps of over 3.5 eV were 0.8 too high; formation energies were 0.5 eV off for Schottky and Frenkel pairs, nearly all in halides, and a like calculation of neutral oxygen vacancies was 0.8 eV off. All those tests but the oxygen vacancies' had VASP's energies for the supercells, and not our DFT code's. For those energies the cells weren't relaxed again in our DFT code, which would usually change the energies only slightly. A capture's relaxation and emission peak are more sensitive to that."}, "notes": ["The remaining notes are on the crystal's structure and ground state.", "In a wide-gap oxide of Ti, V, Nb, Ta, Mo or W, the gap in r²SCAN is typically 0 to 15% below the measured edge of absorption, by our tests."], "caution": "Some of these results are doubtful; see the notes after them.", "structure": {"cell": {"a": 5.883, "c": 15.692}, "sites": [["Sr", "2a", 0, 0, 0.25], ["Sr", "2b", 0, 0, 0], ["Sr", "4f", "1/3", "2/3", 0.1389], ["Nb", "4f", "1/3", "2/3", 0.6542], ["O", "6h", 0.448, 0.0374, 0.25], ["O", "12i", 0.0826, 0.3501, 0.6032]], "relaxed_in": "r²SCAN", "starting_structure": "a calculated one from the Materials Project"}, "values": {"host_band_gap_eV": 5.42, "stable_charges": null, "transition_levels": [{"charges": "+2/+1", "above_valence_band_eV": null, "below_conduction_band_eV": null}, {"charges": "+1/0", "above_valence_band_eV": null, "below_conduction_band_eV": null}, {"charges": "0/-1", "above_valence_band_eV": 1.83, "below_conduction_band_eV": 3.58}, {"charges": "-1/-2", "above_valence_band_eV": 4.48, "below_conduction_band_eV": 0.94}], "formation_energy_with_fermi_level_at_valence_band_top_eV": {"+2": null, "+1": null, "0": 1.59, "-1": 3.42, "-2": 7.9}, "formation_energy_with_fermi_level_in_mid_gap_eV": 0.72, "growth_for_these_energies": {"favours_the_defect": "most", "chemical_potentials_from_elements_at_0_K_eV": {"Mn": -5.05, "Nb": -8.96}, "in_equilibrium_with": ["O₂ gas at 1000 K and 1 bar", "solid Sr₂MnO₄ from the Materials Project"]}, "unpaired_electrons": {"+2": null, "+1": 1, "0": 2, "-1": 3, "-2": 4}, "capture_of_a_carrier": {"charge_before": 0, "captures": "electron", "zero_phonon_line_eV": 3.58, "relaxation_energy_eV": 1.0, "mean_phonon_energy_meV": 68, "huang_rhys_factor": null, "classical_barrier_to_nonradiative_capture_eV": null, "emission_peak_if_radiative_eV": 2.58, "emission_width_at_300_K_eV": 0.66}}, "ground_state": {"method": "r²SCAN", "program": "our DFT code", "energy_above_hull_meV_per_atom": 0, "magnetic_order": "none"}, "notes_on_the_results": {"notes": ["Charges from +2 to −2 were calculated, in a supercell of 90 atoms whose images lie 10.2 Å apart. There, at one mean-value k-point, away from Γ, VASP relaxed 28 defect structures with PBEsol, and then, with r²SCAN, the best at each charge that the defect held. A relaxation stops, often at its first step in the second functional, once it is predicted to gain under 4 meV more in the first or 8 meV in the second, and that gain is counted. One that runs out of steps may have up to 50 meV left. The size correction (after Kumagai and Oba) uses a static permittivity of 16.5 to 19.6 by axis. Of two sites it is on the one that is lowest at a charge of +2, by 0.01 eV in PBEsol. Its other charges were started only there, and on another site its levels may differ.", "Aligned by the mean electrostatic potential, HSE06's valence-band top lies 0.75 eV below r²SCAN's, and its conduction-band bottom 0.36 eV above r²SCAN's, whose gap is 4.30 eV with the supercell's settings. Unless it is said below, a deep level stays put while those edges move, so its depth changes by that edge's shift.", "The formation energies and levels are from single points in our DFT code with r²SCAN, at the same k-point, on the structures that VASP relaxed: the perfect cell's and the defect's at charges of +2, +1, 0, −1 and −2. The elements' energies are our DFT code's too, as the chemical potentials are. The structures, the spins, the orbitals that decide which states count and the relaxation that follows a capture are VASP's. So are r²SCAN's own gap and band edges above, and the energy by which the perfect crystal traps a carrier, which therefore compares only roughly with the energies here.", "At a charge of +2, it has 6 O at 1.65 to 2.12 Å, where Nb had 6 O at 1.88 to 2.17 Å. At a charge of +1, with one unpaired electron and 77% of the atoms' spin on one Mn, it has 5 O at 1.65 to 1.94 Å, where Nb had 6 O at 1.88 to 2.17 Å. At a charge of 0, with two unpaired electrons and 90% of the atoms' spin on one Mn, it has 6 O at 1.74 to 2.16 Å, where Nb had 6 O at 1.88 to 2.17 Å. At a charge of −1, with three unpaired electrons and 95% of the atoms' spin on one Mn, it has 6 O at 1.84 to 2.08 Å, where Nb had 6 O at 1.88 to 2.17 Å. At a charge of −2, with four unpaired electrons and 94% of the atoms' spin on one Mn, it has 5 O at 1.89 to 2.09 Å, where Nb had 6 O at 1.88 to 2.17 Å.", "Where a closed shell's last filled and first empty orbitals lay close in energy and were at least partly localised, our DFT code relaxed it in r²SCAN both without spin and as a triplet. For the charge of +2, where they lay 0.08 eV apart, the triplet puts a hole into the valence band, and so isn't counted as a state of the defect; its total energy is 0.11 eV lower than the closed shell's. With the true, wider gap the defect might hold such a triplet, so the spin at +2 is unsure in r²SCAN. No state with opposed spins and no net moment was sought.", "At a charge of 0 the defect can capture an electron from the conduction-band bottom, which frees 3.58 eV. The atoms then move, by 3.7 amu^½ Å in mass-weighted distance, and give 1.00 eV to phonons, so the emission peaks at 2.58 eV. Of that relaxation, 0.31 eV is the correction for the cell's size, mostly for the ions' polarisation beyond it. The motion and its forces are only those within the cell. By the forces that set off that motion, the phonons' mean energy is 68 meV. That makes the band 0.61 eV wide at half its height in the cold, and 0.66 eV at 300 K. The classical barrier to capture and the Huang–Rhys factor are too sensitive to the small forces that were left on the initial structure to be given. Any error in HSE06's gap passes into these energies. Stiff modes rule the phonons' mean energy, so a Huang–Rhys factor made from it would be a lower bound. This isn't the light of a transition within Mn's own d or f shells, which wasn't calculated. The electron is taken from its band's edge, though by this method it first traps itself in this crystal, by 0.85 eV, which would lower the zero-phonon line by as much. In our tests in GaN, this method's emission peaks were 0.15 to 0.9 eV too low.", "At a charge of 0 at least one starting structure didn't settle, or rearranged the whole cell, and is left out. Where Mn has a partly filled d or f shell, its levels are less sure, since r²SCAN misplaces such a shell.", "This method gives each carrier all of its band edge's move from r²SCAN to HSE06, or none of it, though a carrier may really take a part. Carriers that several atoms near the defect share are given none, which may leave the calculated state too low at a charge of +2, +1 and 0. So the energy at a charge of +2 or +1 turns on that, and isn't settled. That leaves the list of stable charges and the levels (+2/+1) and (+1/0) unsettled.", "These numbers aren't settled, and are only for information. The charges that came out stable are +2, +1, 0, −1 and −2. With the Fermi level at the valence-band top, the formation energy came out at 0.18 eV at a charge of +2 and 0.46 eV at +1. Counted from the valence-band top, the runs put the level (+2/+1) at 0.28 eV and the level (+1/0) at 1.13 eV.", "O₂ is taken as no richer than at 1000 K and 1 bar, and all else is at 0 K. With the Fermi level less than 1.99 eV below the conduction-band bottom its energy is below zero, so it would form until it had pushed the Fermi level back.", "By this method, the last hole at a charge of +2 is bound hardly more deeply, if at all, than one that traps itself in the perfect crystal, which gains 0.88 eV with its self-interaction avoided. So it may belong or pass to the host, and that charge may not be stable. By this method, the last electron at a charge of −2 is bound hardly more deeply, if at all, than one that traps itself in the perfect crystal, which gains 0.85 eV with its self-interaction avoided. So it may belong or pass to the host, and that charge may not be stable. Only the nearest neighbours are listed, so longer bonds may be left out. In such a compound of Nb, HSE06's gap may be too wide as well as too narrow, and the levels' depths err with it. The edges' error also passes into the formation energies of charged states, and of those with a shallow or localised carrier.", "The remaining notes are on the crystal's structure and ground state.", "The crystal's relaxation began in space group P-1 with 30 atoms in the primitive cell, and ended within 0.03 Å of the higher symmetry of space group P6_3/m."]}, "run_times": {"this_property": ["Our DFT code, r²SCAN single point, 2 runs (30 atoms): 16 s (24 k-points) and 48 s (112 k-points) on 16 vCPUs (Intel Xeon).", "Our DFT code, r²SCAN single point, 6 runs (90 atoms, 1 k-point): from 63 s to 10 min (spin-polarised, charged cell) on 4 vCPUs (Intel Xeon), summing to 30 min.", "Our DFT code, HSE06 single point with band energies (30 atoms, 16 k-points, bands at 1 k-point): 4.0 min on 16 vCPUs (Intel Xeon).", "Our DFT code, r²SCAN single point with band energies (30 atoms, 50 k-points, bands at 4 k-points): 13 s on 16 vCPUs (Intel Xeon).", "Our DFT code, r²SCAN DFPT Γ-point phonons, permittivity and Born charges with their ground state (30 atoms, 24 k-points, 32-point k-mesh for the field's response in a reduced basis): 37 min on 16 vCPUs (Intel Xeon).", "pydefect, finite-size charge corrections, 28 runs: 2 to 4 s each on 4 vCPUs, summing to 78 s.", "Our DFT code, r²SCAN relaxation of a supercell's atoms, to compare its spins, 2 runs (90 atoms, 1 k-point): 4.3 min (3 steps) and 27 min (spin-polarised, 9 steps) on 4 vCPUs (Intel Xeon).", "Its runs, timed or not, include those on the perfect crystal, and any on an element, but not those behind its hull of competing phases."]}}